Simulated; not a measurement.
{"series": "Se on P in InAlP₂", "what_changes": "the dopant's concentration, and with it the shape of its ordered array", "about": "These values are gathered from the members' own records, and the series may have further members that aren't given here. A pair of members is compared in the methods that have both. The methods disagree on it if two put it in opposite orders, each by more than any stated margin, and it's otherwise too close to tell if one is within that margin. Signs are counted likewise. A percentage is null where the mean size is within the margin. Agreement between methods doesn't show that they're right.", "quantities": [{"quantity": "free electrons for each dopant, with holes negative", "methods_and_checks": ["Plane-wave PAW calculations in VASP 6.6.1 (our patched build) of ordered supercells with the undoped lattice, on r²SCAN's structures (with rVV10 in a layered host), with no spin–orbit coupling. Our own script unfolds their bands onto the host's."], "members": [{"member": "1.56% of the P sites (3.4×10²⁰ cm⁻³)", "note": "In TASK the conduction edge is another state than in the other methods.", "r²SCAN": 1.0, "TASK": 1.0, "LAK": 1.0}, {"member": "3.12% of the P sites (6.8×10²⁰ cm⁻³)", "note": "In TASK the conduction edge is another state than in the other methods.", "HSE06": 1.0, "r²SCAN": 1.0, "TASK": 1.0, "LAK": 1.0}, {"member": "6.25% of the P sites (1.4×10²¹ cm⁻³)", "note": "In TASK the conduction edge is another state than in the other methods.", "HSE06": 1.0, "r²SCAN": 1.0, "TASK": 1.0, "LAK": 1.0}], "agreement": {"margin": 0.15, "all methods": {"on_each_member's_sign": {"agree": 3, "disagree": 0}, "on_each_pair's_order": {"agree": 0, "disagree": 0, "too_close_to_tell": 3}}, "TASK against r²SCAN": {"on_each_member's_sign": {"agree": 3, "disagree": 0}, "on_each_pair's_order": {"agree": 0, "disagree": 0, "too_close_to_tell": 3}, "mean_difference": 0.0, "mean_absolute_difference_as_percent_of_the_mean_size": 0.0, "mean_absolute_difference_in_changes_between_members_as_percent_of_their_mean_size": null}, "LAK against r²SCAN": {"on_each_member's_sign": {"agree": 3, "disagree": 0}, "on_each_pair's_order": {"agree": 0, "disagree": 0, "too_close_to_tell": 3}, "mean_difference": 0.0, "mean_absolute_difference_as_percent_of_the_mean_size": 0.0, "mean_absolute_difference_in_changes_between_members_as_percent_of_their_mean_size": null}, "HSE06 against r²SCAN": {"on_each_member's_sign": {"agree": 2, "disagree": 0}, "on_each_pair's_order": {"agree": 0, "disagree": 0, "too_close_to_tell": 1}, "mean_difference": 0.0, "mean_absolute_difference_as_percent_of_the_mean_size": 0.0, "mean_absolute_difference_in_changes_between_members_as_percent_of_their_mean_size": null}}}, {"quantity": "the change in the gap between the host's band edges, at the undoped lattice, in eV", "methods_and_checks": ["Plane-wave PAW calculations in VASP 6.6.1 (our patched build) of ordered supercells with the undoped lattice, on r²SCAN's structures (with rVV10 in a layered host), with no spin–orbit coupling. Our own script unfolds their bands onto the host's. None of these functionals has the carriers' dynamical screening, which narrows a real doped crystal's gap, and only the hybrid has part of their exchange. The gap's narrowing by carriers missed our check: for Si in β-Ga₂O₃ and Zn in GaAs, HSE06 gave only about 12% of that inferred from measurements, and the meta-GGAs about 5%. For 11 isovalent dopants in tetrahedral hosts and In₂O₃, HSE06's change of gap, with the lattice free, always had the measured sign, and a median error of 0.02 eV, or 18% (15 to 34% in the meta-GGAs). It missed our check on the differences between one host's dopants. The array's shape matters. For 147 dopants in two shapes of cell, scaled to one concentration, r²SCAN's change of gap differed by a median of 0.012 eV (28% of it), and for one in ten by over 0.04 eV, or more than its own size. The edges are the host's own, at Γ and at M, and each is the mean of any states that the dopant splits, at one k-point of the cell. Its own states, a split-off one or another valley may lie further into the gap."], "members": [{"member": "1.56% of the P sites (3.4×10²⁰ cm⁻³)", "note": "In TASK the conduction edge is another state than in the other methods.", "r²SCAN": -0.014, "TASK": -0.012, "LAK": -0.013}, {"member": "3.12% of the P sites (6.8×10²⁰ cm⁻³)", "note": "In TASK the conduction edge is another state than in the other methods.", "HSE06": -0.023, "r²SCAN": 0.004, "TASK": 0.005, "LAK": 0.006}, {"member": "6.25% of the P sites (1.4×10²¹ cm⁻³)", "note": "In TASK the conduction edge is another state than in the other methods.", "HSE06": -0.026, "r²SCAN": 0.019, "TASK": 0.013, "LAK": 0.024}], "agreement": {"margin": 0.01, "all methods": {"on_each_member's_sign": {"agree": 1, "disagree": 1, "too_close_to_tell": 1}, "on_each_pair's_order": {"agree": 2, "disagree": 0, "too_close_to_tell": 1}}, "TASK against r²SCAN": {"on_each_member's_sign": {"agree": 2, "disagree": 0, "too_close_to_tell": 1}, "on_each_pair's_order": {"agree": 2, "disagree": 0, "too_close_to_tell": 1}, "mean_difference": -0.001, "mean_absolute_difference_as_percent_of_the_mean_size": 24.3, "mean_absolute_difference_in_changes_between_members_as_percent_of_their_mean_size": 24.2}, "LAK against r²SCAN": {"on_each_member's_sign": {"agree": 2, "disagree": 0, "too_close_to_tell": 1}, "on_each_pair's_order": {"agree": 3, "disagree": 0}, "mean_difference": 0.00267, "mean_absolute_difference_as_percent_of_the_mean_size": 21.6, "mean_absolute_difference_in_changes_between_members_as_percent_of_their_mean_size": 12.1}, "HSE06 against r²SCAN": {"on_each_member's_sign": {"agree": 0, "disagree": 1, "too_close_to_tell": 1}, "on_each_pair's_order": {"agree": 0, "disagree": 0, "too_close_to_tell": 1}, "mean_difference": -0.036, "mean_absolute_difference_as_percent_of_the_mean_size": 313.0, "mean_absolute_difference_in_changes_between_members_as_percent_of_their_mean_size": 120.0}}}, {"quantity": "the Fermi level's depth into the conduction band, in eV", "methods_and_checks": ["Plane-wave PAW calculations in VASP 6.6.1 (our patched build) of ordered supercells with the undoped lattice, on r²SCAN's structures (with rVV10 in a layered host), with no spin–orbit coupling. Our own script unfolds their bands onto the host's. The rise of the absorption edge, or of the Fermi level over the valence edge, missed our check: for 10 donors in oxides and GaN, HSE06's was always above the measured one, by a median of 0.24 eV, or 82%, and the meta-GGAs' by 0.23 to 0.29 eV. It had the right order in 39 of the 41 pairs of one lab's samples that differ by over 0.05 eV. Between two shapes of cell, for 120 donors and acceptors in r²SCAN, the dopant's effect on the Fermi level differed by a median of 0.006 eV (2% of its depth), and for one in ten by over 0.04 eV (9%). Its effect on the mass differed by under 4% of the mass for nine in ten."], "members": [{"member": "1.56% of the P sites (3.4×10²⁰ cm⁻³)", "note": "In TASK the conduction edge is another state than in the other methods.", "r²SCAN": 0.176, "TASK": 0.325, "LAK": 0.165}, {"member": "3.12% of the P sites (6.8×10²⁰ cm⁻³)", "note": "In TASK the conduction edge is another state than in the other methods.", "HSE06": 0.292, "r²SCAN": 0.256, "TASK": 0.404, "LAK": 0.239}, {"member": "6.25% of the P sites (1.4×10²¹ cm⁻³)", "note": "In TASK the conduction edge is another state than in the other methods.", "HSE06": 0.421, "r²SCAN": 0.374, "TASK": 0.527, "LAK": 0.353}], "agreement": {"margin": 0.03, "all methods": {"on_each_member's_sign": {"agree": 3, "disagree": 0}, "on_each_pair's_order": {"agree": 3, "disagree": 0}}, "TASK against r²SCAN": {"on_each_member's_sign": {"agree": 3, "disagree": 0}, "on_each_pair's_order": {"agree": 3, "disagree": 0}, "mean_difference": 0.15, "mean_absolute_difference_as_percent_of_the_mean_size": 55.8, "mean_absolute_difference_in_changes_between_members_as_percent_of_their_mean_size": 2.5}, "LAK against r²SCAN": {"on_each_member's_sign": {"agree": 3, "disagree": 0}, "on_each_pair's_order": {"agree": 3, "disagree": 0}, "mean_difference": -0.0163, "mean_absolute_difference_as_percent_of_the_mean_size": 6.1, "mean_absolute_difference_in_changes_between_members_as_percent_of_their_mean_size": 5.1}, "HSE06 against r²SCAN": {"on_each_member's_sign": {"agree": 2, "disagree": 0}, "on_each_pair's_order": {"agree": 1, "disagree": 0}, "mean_difference": 0.0415, "mean_absolute_difference_as_percent_of_the_mean_size": 13.2, "mean_absolute_difference_in_changes_between_members_as_percent_of_their_mean_size": 9.3}}}, {"quantity": "the electrons' optical mass, in free electron masses", "methods_and_checks": ["Plane-wave PAW calculations in VASP 6.6.1 (our patched build) of ordered supercells with the undoped lattice, on r²SCAN's structures (with rVV10 in a layered host), with no spin–orbit coupling. Our own script unfolds their bands onto the host's. The masses missed our check against measured plasma energies: for 10 pairs of host and dopant, HSE06's median error was 32%, and the meta-GGAs' 19 to 34%. In HSE06, Mo in In₂O₃ got no mass, and counts as a miss. P in Ge was within 1%, Sn in In₂O₃ about 10% too light, C in GaAs 45% too heavy, and Nb in SrTiO₃ 65% too light. Two labs' masses for Al in ZnO themselves differ by a factor of 1.8. Between two shapes of cell, for 120 donors and acceptors in r²SCAN, the dopant's effect on the Fermi level differed by a median of 0.006 eV (2% of its depth), and for one in ten by over 0.04 eV (9%). Its effect on the mass differed by under 4% of the mass for nine in ten."], "members": [{"member": "1.56% of the P sites (3.4×10²⁰ cm⁻³)", "note": "In TASK the conduction edge is another state than in the other methods.", "r²SCAN": 0.429, "TASK": 0.504, "LAK": 0.453}, {"member": "3.12% of the P sites (6.8×10²⁰ cm⁻³)", "note": "In TASK the conduction edge is another state than in the other methods.", "HSE06": 0.41, "r²SCAN": 0.425, "TASK": 0.457, "LAK": 0.459}, {"member": "6.25% of the P sites (1.4×10²¹ cm⁻³)", "note": "In TASK the conduction edge is another state than in the other methods.", "HSE06": 0.415, "r²SCAN": 0.437, "TASK": 0.472, "LAK": 0.479}], "agreement": {"margin": 0.03, "all methods": {"on_each_member's_sign": {"agree": 3, "disagree": 0}, "on_each_pair's_order": {"agree": 0, "disagree": 0, "too_close_to_tell": 3}}, "TASK against r²SCAN": {"on_each_member's_sign": {"agree": 3, "disagree": 0}, "on_each_pair's_order": {"agree": 0, "disagree": 0, "too_close_to_tell": 3}, "mean_difference": 0.0473, "mean_absolute_difference_as_percent_of_the_mean_size": 11.0, "mean_absolute_difference_in_changes_between_members_as_percent_of_their_mean_size": null}, "LAK against r²SCAN": {"on_each_member's_sign": {"agree": 3, "disagree": 0}, "on_each_pair's_order": {"agree": 0, "disagree": 0, "too_close_to_tell": 3}, "mean_difference": 0.0333, "mean_absolute_difference_as_percent_of_the_mean_size": 7.7, "mean_absolute_difference_in_changes_between_members_as_percent_of_their_mean_size": null}, "HSE06 against r²SCAN": {"on_each_member's_sign": {"agree": 2, "disagree": 0}, "on_each_pair's_order": {"agree": 0, "disagree": 0, "too_close_to_tell": 1}, "mean_difference": -0.0185, "mean_absolute_difference_as_percent_of_the_mean_size": 4.3, "mean_absolute_difference_in_changes_between_members_as_percent_of_their_mean_size": null}}}, {"quantity": "the electrons' optical mass over that of the undoped host's rigid bands with as many, less one, in %"}, {"quantity": "the change in the gap once the lattice is free, in eV", "methods_and_checks": ["Plane-wave PAW calculations in VASP 6.6.1 (our patched build) of ordered supercells with the undoped lattice, on r²SCAN's structures (with rVV10 in a layered host), with no spin–orbit coupling. Our own script unfolds their bands onto the host's. None of these functionals has the carriers' dynamical screening, which narrows a real doped crystal's gap, and only the hybrid has part of their exchange. The gap's narrowing by carriers missed our check: for Si in β-Ga₂O₃ and Zn in GaAs, HSE06 gave only about 12% of that inferred from measurements, and the meta-GGAs about 5%. For 11 isovalent dopants in tetrahedral hosts and In₂O₃, HSE06's change of gap, with the lattice free, always had the measured sign, and a median error of 0.02 eV, or 18% (15 to 34% in the meta-GGAs). It missed our check on the differences between one host's dopants. The array's shape matters. For 147 dopants in two shapes of cell, scaled to one concentration, r²SCAN's change of gap differed by a median of 0.012 eV (28% of it), and for one in ten by over 0.04 eV, or more than its own size. The edges are the host's own, at Γ and at M, and each is the mean of any states that the dopant splits, at one k-point of the cell. Its own states, a split-off one or another valley may lie further into the gap. To that is added the undoped host's change of gap, in r²SCAN, under the strain that would free the doped cell."], "members": [{"member": "3.12% of the P sites (6.8×10²⁰ cm⁻³)", "note": "In TASK the conduction edge is another state than in the other methods.", "HSE06": -0.034, "r²SCAN": -0.007, "LAK": -0.004}, {"member": "6.25% of the P sites (1.4×10²¹ cm⁻³)", "note": "In TASK the conduction edge is another state than in the other methods.", "HSE06": -0.041, "r²SCAN": 0.005, "LAK": 0.01}], "agreement": {"margin": 0.01, "all methods": {"on_each_member's_sign": {"agree": 0, "disagree": 0, "too_close_to_tell": 2}, "on_each_pair's_order": {"agree": 0, "disagree": 0, "too_close_to_tell": 1}}, "r²SCAN against HSE06": {"on_each_member's_sign": {"agree": 0, "disagree": 0, "too_close_to_tell": 2}, "on_each_pair's_order": {"agree": 0, "disagree": 0, "too_close_to_tell": 1}, "mean_difference": 0.0365, "mean_absolute_difference_as_percent_of_the_mean_size": 97.3, "mean_absolute_difference_in_changes_between_members_as_percent_of_their_mean_size": null}, "LAK against HSE06": {"on_each_member's_sign": {"agree": 0, "disagree": 0, "too_close_to_tell": 2}, "on_each_pair's_order": {"agree": 0, "disagree": 0, "too_close_to_tell": 1}, "mean_difference": 0.0405, "mean_absolute_difference_as_percent_of_the_mean_size": 108.0, "mean_absolute_difference_in_changes_between_members_as_percent_of_their_mean_size": null}}}, {"quantity": "the lattice's mean linear strain over the dopants' density, in Å³", "methods_and_checks": ["r²SCAN in VASP 6.6.1 (our patched build): the stress of an ordered supercell, relaxed at the undoped lattice, over the host's stiffness. Against measured lattices, for 17 dopants in Si, Ge, diamond, GaAs, GaSb and two oxides, the median error in the strain over the dopants' density was 0.25 Å³, or 9%, with every sign right, which passed our check. In those oxides, Nb's in SrTiO₃ was 1% too large, and Sn's in In₂O₃ 37% too small. It has no layered host. "], "members": [{"member": "3.12% of the P sites (6.8×10²⁰ cm⁻³)", "note": "In TASK the conduction edge is another state than in the other methods.", "r²SCAN": 1.64}, {"member": "6.25% of the P sites (1.4×10²¹ cm⁻³)", "note": "In TASK the conduction edge is another state than in the other methods.", "r²SCAN": 1.8}]}]}